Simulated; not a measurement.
{"formula": "C7H13N3O5", "space_group": "P2_1", "property": "spin–orbit splittings at the band edges", "method": {"name": "r²SCAN with spin–orbit coupling", "program": "dft", "known_error": "In our tests on 11 semiconductors with no atom heavier than tellurium, r²SCAN's split-off energies were typically 5% under the measured ones (in Carrier and Wei, arXiv:cond-mat/0403409), while its gaps are usually too narrow, and its spin splittings have had only one test against measurement (Sakano et al., arXiv:1205.3005)."}, "notes": ["The bands, and so the gap, were made self-consistent with spin–orbit coupling, with no atom moved.", "Coordinates of k are in the reciprocal axes of the conventional cell.", "The remaining notes are on the crystal's structure and ground state.", "In a crystal of molecules, the gap in r²SCAN+rVV10 was typically 35 to 45% narrower than by G₀W₀ in our tests."], "structure": {"cell": {"a": 5.723, "b": 7.717, "c": 10.664, "beta": 101.33}, "sites": [["C", "2a", 0.0029, 0, 0.0955], ["C", "2a", 0.0554, 0.788, 0.6395], ["C", "2a", 0.0939, 0.1205, 0.2062], ["C", "2a", 0.1413, 0.2229, 0.4682], ["C", "2a", 0.1681, 0.0296, 0.7699], ["C", "2a", 0.2903, 0.039, 0.3067], ["C", "2a", 0.3587, 0.1712, 0.4146], ["H", "2a", 0.073, 0.1099, 0.511], ["H", "2a", 0.0605, 0.886, 0.3725], ["H", "2a", 0.0918, 0.3905, 0.8732], ["H", "2a", 0.0936, 0.1498, 0.7971], ["H", "2a", 0.1527, 0.9513, 0.057], ["H", "2a", 0.1634, 0.2391, 0.1702], ["H", "2a", 0.2223, 0.8057, 0.6054], ["H", "2a", 0.2287, 0.9504, 0.8548], ["H", "2a", 0.2779, 0.4466, 0.5346], ["H", "2a", 0.3191, 0.0565, 0.7234], ["H", "2a", 0.3897, 0.6948, 0.4313], ["H", "2a", 0.4247, 0.2874, 0.3731], ["H", "2a", 0.4467, 0.0133, 0.2646], ["O", "2a", 0.0186, 0.4449, 0.3166], ["O", "2a", 0.1081, 0.6619, 0.738], ["O", "2a", 0.1978, 0.3477, 0.5671], ["O", "2a", 0.2193, 0.8766, 0.35], ["O", "2a", 0.4604, 0.6008, 0.4883], ["N", "2a", 0.152, 0.5886, 1.012], ["N", "2a", 0.3411, 0.6474, 0.995], ["N", "2a", 0.479, 0.2105, 0.0049]], "relaxed_in": "r²SCAN+rVV10", "starting_structure": "a measured one from the Crystallography Open Database"}, "values": {"r²SCAN_gap_without_the_coupling_eV": 4.32, "r²SCAN_gap_with_the_coupling_eV": 4.32, "valence_top_at": "zone-boundary point k = (0, 0, 0.5)", "conduction_bottom_at": "near k = (0.25, 0, −0.5)", "valence_spin_splitting_meV": 0, "valence_spin_splitting_coefficient_α_eV_Å": "under 0.05", "conduction_spin_splitting_meV": 0}, "ground_state": {"method": "r²SCAN+rVV10", "program": "dft", "energy_above_hull_meV_per_atom": 317, "magnetic_order": "none"}, "notes_on_the_results": {"notes": ["Without the coupling, neither edge is a threefold level that lies clear of the other bands, so no split-off energy is given.", "Spins at the valence edge: the band's two branches lie within 1 meV of each other. Near the zone-boundary point k = (0, 0, 0.5) they have no splitting that is linear in k, or one with a coefficient under 0.05 eV Å.", "Spins at the conduction edge: the band's two branches lie within 1 meV of each other. The edge is a valley away from the k-points at which time reversal makes them meet, so it has no linear coefficient.", "The remaining notes are on the crystal's structure and ground state.", "Its volume ends 6% smaller than in the measured structure from which it began. The calculation leaves out thermal and zero-point expansion."]}, "run_times": {"this_property": ["r²SCAN single point, 2 runs (56 atoms): 10 s (24 k-points) and 20 s (90 k-points) on 16 vCPUs (AMD EPYC).", "r²SCAN single point with band energies, 3 runs (56 atoms, 24 k-points): from 13 s (bands at 10 k-points) to 15 s (bands at 27 k-points) on 16 vCPUs (AMD EPYC), summing to 43 s.", "r²SCAN+SOC single point with band energies (56 atoms, 24 k-points, with a search for the band edges over many further k-points): 90 s on 16 vCPUs (AMD EPYC).", "Together these used 43 vCPU-minutes."]}}